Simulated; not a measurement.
{"formula": "CdCON2H4Cl2", "space_group": "P-1", "property": "band gap", "method": {"name": "HSE06, without phonons or spin–orbit coupling, but for the values that name the coupling", "program": "dft"}, "notes": ["Coordinates of k are in the reciprocal axes of the conventional cell."], "structure": {"cell": {"a": 3.739, "b": 8.072, "c": 9.648, "alpha": 76.63, "beta": 85.81, "gamma": 83.45}, "sites": [["Cd", "2i", 0.2633, 0.3823, 0.1828], ["C", "2i", 0.3221, 0.9713, 0.3135], ["O", "2i", 0.2145, 0.1228, 0.3245], ["N", "2i", 0.2288, 0.8386, 0.4151], ["N", "2i", 0.4802, 0.0613, 0.8011], ["H", "2i", 0.0828, 0.8579, 0.5041], ["H", "2i", 0.3343, 0.7182, 0.4134], ["H", "2i", 0.3727, 0.182, 0.801], ["H", "2i", 0.3698, 0.964, 0.8697], ["Cl", "2i", 0.19, 0.695, 0.9894], ["Cl", "2i", 0.2933, 0.5015, 0.6816]], "relaxed_in": "r²SCAN+rVV10", "starting_structure": "a measured one from the Crystallography Open Database"}, "values": {"band_gap_eV": 5.26, "gap_type": "indirect", "valence_top_at": "zone-boundary point k = (0.5, 0, 0)", "conduction_bottom_at": "Γ", "least_direct_gap_eV": 5.37, "least_direct_gap_at": "Γ", "band_gap_with_spin_orbit_eV": 5.26}, "ground_state": {"method": "r²SCAN+rVV10", "program": "dft", "energy_above_hull_meV_per_atom": 11, "band_gap_eV": 4.28, "magnetic_order": "none"}, "notes_on_the_results": {"notes": ["Spin–orbit coupling doesn't change the gap in r²SCAN on this structure, and so is taken not to change HSE06's."], "on_the_method": {"known_error": "In our tests on crystals other than halides to which it gave 4 to 6 eV, HSE06 missed 14 measured band gaps by 0.4 eV on average, nearly always too narrow, and 28 edges of absorption by as much, either way."}}, "run_times": {"this_property": ["HSE06 single point with band energies (22 atoms, 20 k-points, bands at 7 k-points): 17 s on 16 vCPUs (AMD EPYC).", "r²SCAN single point (22 atoms, 36 k-points): 17 s on 4 vCPUs (AMD EPYC).", "r²SCAN single point (22 atoms, 144 k-points): 12 s on 16 vCPUs (AMD EPYC).", "r²SCAN single point with band energies, 2 runs (22 atoms, 36 k-points): 7 s (bands at 29 k-points) and 14 s (bands at 131 k-points) on 16 vCPUs (AMD EPYC).", "r²SCAN+SOC single point with band energies (22 atoms, 36 k-points, with a search for the band edges over many further k-points): 14 s on 16 vCPUs (AMD EPYC).", "Together these used 18 vCPU-minutes.", "Of these, the runs added for a study of the band edges with spin–orbit coupling (methods run: r²SCAN, r²SCAN+SOC) used 14 vCPU-minutes.", "A calculation may also rest on runs that weren't added for it."]}}